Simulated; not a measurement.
{"formula": "NbRhIrGa", "space_group": "I-4m2", "property": "relaxed structure and formation energy", "method": {"name": "r²SCAN", "program": "dft", "known_error": "On alloys and other crystals with few anions or none in our tests, it missed measured formation enthalpies by 0.05 eV per atom and volumes by 1.5% on average. Its competing phases and elements may have used any of our builds. Put on one zero, their energies agreed within 0.13 meV per atom in nine of ten, but about one magnetic run in fifty ended in another state."}, "notes": ["A learned potential took the relaxation's first steps, and DFT finished it. No distortion of lower symmetry was looked for, except any that an order of spins or orbitals brings, so the crystal may be unstable against one.", "The values with spin–orbit coupling rest on a further run, with no atom moved. All the others leave it out.", "The hull is built from a list of measured and predicted phases of these elements, in the same method. Most of those were relaxed by a learned potential and then loosely by DFT, which in a few left the potential's cell as it was.", "In our tests the cohesive energies of 22 transition metals missed by 0.4 eV per atom on average, and a compound carries its elements' errors in proportion.", "The states at the Fermi level are averaged over about 0.1 eV.", "The formation energy is relative to bcc Nb, fcc Rh, fcc Ir and α-Ga.", "Our list of phases has no other structure of this formula, so none was compared."], "structure": {"cell": {"a": 4.014, "c": 7.38}, "sites": [["Nb", "2a", 0, 0, 0], ["Rh", "2c", 0, 0.5, 0.25], ["Ir", "2d", 0, 0.5, 0.75], ["Ga", "2b", 0, 0, 0.5]], "relaxed_in": "r²SCAN", "before_relaxation": {"source": "a calculated one from the Alexandria database", "space_group": "I-4m2", "cell": {"a": 4.043, "c": 7.466}, "sites": [["Nb", "2a", 0, 0, 0], ["Rh", "2c", 0, 0.5, 0.25], ["Ir", "2d", 0, 0.5, 0.75], ["Ga", "2b", 0, 0, 0.5]]}}, "values": {"formation_energy_eV_per_atom": -0.664, "energy_above_hull_meV_per_atom": 11, "cohesive_energy_eV_per_atom": 6.12, "band_gap_eV": 0.0, "states_at_fermi_level_per_eV_per_atom": 0.27, "unenhanced_sommerfeld_coefficient_mJ_per_K2_per_mol_of_atoms": 0.63, "density_g_per_cm3": 12.78, "volume_Å3_per_atom": 14.87, "magnetic_order": "none", "formation_energy_with_spin_orbit_eV_per_atom": -0.658, "band_gap_with_spin_orbit_eV": 0.0, "states_at_fermi_level_with_spin_orbit_per_eV_per_atom": 0.25, "dimensions_of_bonding": 3, "is_polar": false, "nearest_neighbours_Å": {"Nb–Ir": 2.73, "Nb–Rh": 2.73, "Rh–Ga": 2.73}, "neighbours": {"Nb": "4 Rh at 2.73 Å, 4 Ir at 2.73 Å and 4 Ga at 2.84 Å [cuboctahedron]", "Rh": "4 Nb at 2.73 Å, 4 Ga at 2.73 Å and 4 Ir at 2.84 Å [cuboctahedron]", "Ir": "4 Nb at 2.73 Å, 4 Ga at 2.73 Å and 4 Rh at 2.84 Å [cuboctahedron]", "Ga": "4 Rh at 2.73 Å, 4 Ir at 2.73 Å and 4 Nb at 2.84 Å [cuboctahedron]"}, "lowest_mixture_of_other_formulas": [{"formula": "Rh2NbGa", "space_group": "I4/mmm", "share_of_atoms": 0.4, "formation_energy_eV_per_atom": -0.687, "structure_is_from": "Alexandria"}, {"formula": "NbIrGa", "space_group": "P-62m", "share_of_atoms": 0.3, "formation_energy_eV_per_atom": -0.635, "structure_is_from": "OQMD"}, {"formula": "NbIr3", "space_group": "P6_3/mmc", "share_of_atoms": 0.2, "formation_energy_eV_per_atom": -0.687, "structure_is_by_analogy": true}, {"formula": "RhGa", "space_group": "Pm-3m", "share_of_atoms": 0.1, "formation_energy_eV_per_atom": -0.727, "structure_is_from": "the Materials Project"}], "energy_above_that_mixture_meV_per_atom": 11}, "notes_on_the_results": {"notes": ["The NbIr₃ in the mixture lies 9 meV per atom below a measured form, which is in space group Pm-3m (COD 1538111).", "No lower state came from starting with parallel or opposed spins.", "Its electrons could fill whole bands, but these overlap the next by at least 0.75 eV."]}, "run_times": {"relaxation_and_ground_state": ["The learned potential PET-MAD, first guess at the structure, which DFT may not use (4 atoms): 14 s on 4 vCPUs (Intel Xeon).", "r²SCAN single point, 8 runs: from 6 s (4 atoms, 576 k-points, light settings) to 27 s (8 atoms, 288 k-points, spin-polarised, light settings) on 4 vCPUs (AMD EPYC), summing to 2.0 min.", "r²SCAN relaxation (4 atoms, 600 k-points, 5 steps): 11 s on 4 vCPUs (AMD EPYC).", "r²SCAN relaxation (4 atoms, 3,456 k-points, 4 steps): 11 s on 16 vCPUs (AMD EPYC).", "r²SCAN single point with band energies (4 atoms, 800 k-points, bands at 301 k-points): 18 s on 4 vCPUs (AMD EPYC).", "r²SCAN single point with density of states (4 atoms, 14×14×14 k-mesh): 26 s on 4 vCPUs (AMD EPYC).", "r²SCAN+SOC single point with density of states (4 atoms, 14×14×14 k-mesh): 18 s on 16 vCPUs (AMD EPYC).", "Together these used 20 vCPU-minutes."]}}